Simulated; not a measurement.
{"formula": "BaNiSn", "space_group": "P2_1/c", "property": "electric field gradients and quadrupole couplings", "method": {"name": "r²SCAN", "program": "our DFT code", "known_error": "In our tests on 74 crystals, 83 quadrupole couplings of various elements lay typically 10% from the measured ones, and within 25% four times in five, though small ones can be far off."}, "notes": ["The gradients are for atoms at rest. Vzz is the tensor's principal value of largest size. A coupling is the size of eQVzz/h, for the isotope's tabulated quadrupole moment Q (Stone, IAEA, INDC(NDS)-0833, 2021).", "Spin–orbit coupling is left out, which can move the gradients at and beside Sn. In our tests it moved some heavy elements' by next to nothing, and Bi's in Bi₂Se₃ by over half.", "The gradient at Ni is less sure than the known error says. In our repeats of gradients over 0.3 × 10²¹ V/m² that passed our other checks, our DFT code's and VASP's sizes differed by over a quarter at 17 of 48 sites of Ni and 12 of 44 of Ir, against 4% of all others."], "caution": "Some of these results are doubtful; see the notes after them.", "structure": {"cell": {"a": 6.829, "b": 6.891, "c": 8.317, "beta": 122.3}, "sites": [["Ba", "4e", 0.1986, 0.1477, 0.4063], ["Ni", "4e", 0.3974, 0.599, 0.3444], ["Sn", "4e", 0.2952, 0.6484, 0.5923]], "relaxed_in": "r²SCAN", "starting_structure": "a calculated one from the Alexandria database"}, "values": {"sites": {"Ba": {"Vzz_1e21_V_per_m2": 3.76, "asymmetry": 0.84, "Vzz_axis": "at 68° to its shortest bond (to Ni)", "isotope": "137Ba", "quadrupole_coupling_size_MHz": 21.5, "highest_NQR_line_MHz": 11.9}, "Ni": {"Vzz_1e21_V_per_m2": 2.78, "asymmetry": 0.85, "isotope": "61Ni", "quadrupole_coupling_size_MHz": 10.9, "highest_NQR_line_MHz": 6.06}, "Sn": {"Vzz_1e21_V_per_m2": 16.1, "asymmetry": 0.95}}}, "ground_state": {"method": "r²SCAN", "program": "our DFT code", "energy_above_hull_meV_per_atom": 65, "magnetic_order": "none"}, "notes_on_the_results": {"notes": ["At Ni and Sn, a coarser mesh of k-points may change the gradient by up to a quarter, or by 0.04 × 10²¹ V/m² where it is small.", "Where the asymmetry is near 1, Vzz's sign and axis say little."]}, "run_times": {"this_property": ["Our DFT code, r²SCAN single point with electric field gradients, 2 runs (12 atoms): 21 s (288 k-points) and 35 s (560 k-points) on 16 vCPUs (AMD EPYC)."]}}